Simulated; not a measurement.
{"formula": "Ag2CdGeS4", "space_group": "Pmn2_1", "property": "point defect", "of": {"defect": "In on Cd's site"}, "method": {"name": "r²SCAN supercell at one k-point, searched from several starting structures in PBEsol, corrected for its size, and set against HSE06's band edges", "program": "VASP 6.6.1, with our DFT code for the band edges and the permittivity, and pydefect 0.10.1 for the correction", "known_error": "Twenty donors' levels were 0.15 eV from measured ones on average, but the seven deeper than 0.1 eV were 0.4 off and the worst 1.4; formation energies were 0.5 eV off for Schottky and Frenkel pairs, nearly all in halides, and a like calculation of neutral oxygen vacancies was 0.8 eV off."}, "notes": ["Charges from +1 to −1 were calculated, in a supercell of 48 atoms whose images lie 9.7 Å apart. There, at one mean-value k-point, away from Γ, VASP relaxed nine defect structures with PBEsol, and then, with r²SCAN, the best at each charge that the defect held. A relaxation stops, often at its first step in the second functional, once it is predicted to gain under 4 meV more in the first or 8 meV in the second, and that gain is counted. One that runs out of steps may have up to 50 meV left. The size correction (after Kumagai and Oba) uses a static permittivity of 8.6 to 9.6 by axis.", "Only the nearest neighbours are listed, so longer bonds may be left out.", "The remaining notes are on the crystal's structure and ground state.", "r²SCAN puts Cu's and Ag's filled d levels too high, so such a compound's gap is typically 0.6 to 1.1 eV too narrow, and can close."], "caution": "Some of these results are doubtful; see the notes after them.", "values": {"host_band_gap_eV": 1.76, "stable_charges": null, "transition_levels": [{"charges": "+1/0", "above_valence_band_eV": null, "below_conduction_band_eV": null}, {"charges": "0/-1", "above_valence_band_eV": null, "below_conduction_band_eV": null}], "formation_energy_with_fermi_level_at_valence_band_top_eV": {"+1": -0.75, "0": null, "-1": 2.65}, "formation_energy_with_fermi_level_in_mid_gap_eV": null, "growth_for_these_energies": {"favours_the_defect": "most", "chemical_potentials_from_elements_at_0_K_eV": {"In": -1.07, "Cd": -1.09}, "in_equilibrium_with": ["elemental Ag", "solid AgInGeS₄ from Alexandria"]}, "unpaired_electrons": {"+1": 0, "0": 1, "-1": 0}}, "structure": {"cell": {"a": 7.79, "b": 7.096, "c": 6.656}, "sites": [["Ag", "4b", 0.242, 0.1725, 0], ["Cd", "2a", 0, 0.3583, 0.4812], ["Ge", "2a", 0, 0.6734, 0.9847], ["S", "2a", 0, 0.3809, 0.8657], ["S", "2a", 0, 0.68, 0.319], ["S", "4b", 0.2317, 0.8308, 0.8778]], "relaxed_in": "r²SCAN", "starting_structure": "a calculated one from the Materials Project"}, "ground_state": {"method": "r²SCAN", "program": "our DFT code", "energy_above_hull_meV_per_atom": 0, "magnetic_order": "none"}, "notes_on_the_results": {"notes": ["Aligned by the mean electrostatic potential, HSE06's valence-band top lies 0.47 eV below r²SCAN's, and its conduction-band bottom 0.22 eV above r²SCAN's, whose gap is 1.07 eV with the supercell's settings. Unless it is said below, a deep level stays put while those edges move, so its depth changes by that edge's shift.", "The charges' crossing (+1/−1) lies 1.70 eV above the valence-band top.", "At a charge of +1, it has 4 S at 2.46 to 2.52 Å, where Cd had 4 S at 2.52 to 2.58 Å. At a charge of −1, it has 3 S at 2.74 to 2.84 Å and 2 Ag at 3.13 to 3.24 Å, where Cd had 4 S at 2.52 to 2.58 Å, and lies 1.7 Å off the site. At a charge of 0 the defect has the localised electron. 35% of its orbital is on one In, with 42% in all on four S nearby. The In's 4 bonds to S, of 2.46 to 2.52 Å, lengthen by 0.18 Å.", "These further numbers aren't settled. The distortion that traps the electron costs 0.55 eV, so that its light would peak at 1.10 eV.", "At a charge of 0 the electron is loosely trapped. In our tests such ones came out up to 1.1 eV deeper than in HSE06, so that charge's energy and levels aren't settled. That charge may be the lowest in mid-gap, so the energy there isn't settled.", "These numbers aren't settled, and are only for information. The charges that came out stable are +1, 0 and −1. With the Fermi level at the valence-band top, the formation energy came out at 0.90 eV at a charge of 0. A localised carrier's energy is from an orbital of the distorted cell without it, and moves with its band edge from r²SCAN to HSE06. Counted from the valence-band top, the runs put the level (+1/0) at 1.65 eV and the level (0/−1) at 1.75 eV. In mid-gap the formation energy came out at 0.13 eV.", "With the Fermi level less than 0.75 eV above the valence-band top its energy is below zero, so it would form until it had pushed the Fermi level back.", "Another form of this crystal is 3 meV per atom lower, so this one may be unstable to a distortion that this supercell can't hold."]}, "run_times": {"this_property": ["Our DFT code, r²SCAN single point (16 atoms, 36 k-points): 12 s on 4 vCPUs (AMD EPYC).", "Our DFT code, HSE06 single point (16 atoms, 54 k-points): 1.9 min on 16 vCPUs (AMD EPYC).", "Our DFT code, r²SCAN single point with band energies (16 atoms, 54 k-points, bands at 4 k-points): 22 s on 4 vCPUs (AMD EPYC).", "Our DFT code, r²SCAN DFPT Γ-point phonons, permittivity and Born charges with their ground state (16 atoms, 72 k-points, 294-point k-mesh for the density and further k-points of its own for the field's response): 6.5 min on 16 vCPUs (Intel Xeon).", "pydefect, finite-size charge corrections, 14 runs: 2 to 3 s each on 4 vCPUs, summing to 30 s.", "Its runs, timed or not, include those on the perfect crystal, and any on an element, but not those behind its hull of competing phases."]}}